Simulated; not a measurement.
{"formula": "Na2Ti6O13", "space_group": "C2/m", "property": "relaxed structure and ground state", "method": {"name": "SCAN", "program": "VASP 6.6.1", "in_general": "The crystal is relaxed with density functional theory in VASP, a plane-wave PAW code, using SCAN, a meta-GGA functional, with spin. DFT starts from a learned potential's guess (PET-MAD or PET-OMat) where that lies near the starting structure, and from the starting structure too where the guess goes far. A few collinear magnetic orders are tried wherever a moment survives, and the relaxation keeps the starting symmetry unless such an order lowers it. All this is at 0 K, for perfectly ordered crystals, without zero-point energy, spin–orbit coupling, a Hubbard U or long-range dispersion forces. VASP gives the energies, forces and stresses, and our own optimiser moves the atoms and the cell, with the stress corrected for the finite cutoff."}, "values": {"volume_Å3_per_atom": 12.1, "density_g_per_cm3": 3.54, "formation_energy_eV_per_atom": -3.202, "band_gap_eV": 3.48, "least_direct_gap_eV": 3.48, "magnetic_order": "none"}, "structure": {"cell": {"a": 15.05, "b": 3.72, "c": 9.184, "beta": 98.82}, "sites": [["Na", "4i", 0.4619, 0, 0.2687], ["Ti", "4i", 0.1146, 0, 0.0962], ["Ti", "4i", 0.1652, 0, 0.4359], ["Ti", "4i", 0.2271, 0, 0.7697], ["O", "2a", 0, 0, 0], ["O", "4i", 0.0694, 0, 0.2925], ["O", "4i", 0.1259, 0, 0.6148], ["O", "4i", 0.1632, 0, 0.9138], ["O", "4i", 0.2406, 0, 0.2469], ["O", "4i", 0.2975, 0, 0.5706], ["O", "4i", 0.3561, 0, 0.8811]], "relaxed_in": "SCAN", "starting_structure": "a measured one from the Crystallography Open Database", "before_relaxation": {"space_group": "C2/m", "cell": {"a": 15.11, "b": 3.744, "c": 9.169, "beta": 98.98}, "sites": [["Na", "4i", 0.4611, 0, 0.2658], ["Ti", "4i", 0.1144, 0, 0.0973], ["Ti", "4i", 0.1663, 0, 0.4364], ["Ti", "4i", 0.228, 0, 0.7709], ["O", "2a", 0, 0, 0], ["O", "4i", 0.0705, 0, 0.2924], ["O", "4i", 0.1266, 0, 0.6141], ["O", "4i", 0.1637, 0, 0.9132], ["O", "4i", 0.24, 0, 0.2447], ["O", "4i", 0.297, 0, 0.5713], ["O", "4i", 0.3567, 0, 0.883]]}}, "measured": ["Measured at an unlisted temperature: a = 15.110 Å, b = 3.744 Å, c = 9.169 Å and β = 98.98° (Kataoka et al., Chemistry of Materials, 2011; COD 4000748). The relaxed volume is 0.8% smaller. In the measured cell, the relaxed fractional coordinates put every atom within 0.03 Å of its measured place."], "notes_on_the_results": {"notes": ["Relaxed Na₂Ti₆O₁₃: space group C2/m, 21 atoms in the primitive cell, 12.10 Å³ per atom, 3.54 g/cm³", "Neighbours: Na has 10 O (4 at 2.45 to 2.60 and 6 at 2.97 to 3.31 Å) [2 more O at 3.67 to 3.69 Å]. Ti1, Ti2 and Ti3 have 6 O at 1.75 to 2.25 Å [TiO₆ octahedron, uneven bonds, angles 76 to 109°]. O1 has 2 Ti at 1.81 Å (180° apart) and 4 Na at 3.21 Å. O2 has 2 Ti at 1.80 and 2.02 Å (108° apart) and 2 Na at 2.45 Å. O3 has 2 Ti at 1.83 and 1.92 Å (110° apart) and 2 Na at 2.60 Å. O4 has 2 Ti at 1.75 and 1.93 Å (169° apart) and 2 Na at 2.97 Å. O5 has 4 Ti (2 at 1.93, 1 at 2.17 and 1 at 2.21 Å, the nearest two 148° apart). O6 has 4 Ti (2 at 1.95, 1 at 2.18 and 1 at 2.25 Å). O7 has 3 Ti (2 at 1.92 and 1 at 2.05 Å). The shortest Ti–Ti distance is 3.06 Å, Na–Ti 3.37 Å and Na–Na 3.72 Å.", "Formation energy: −3.202 eV per atom, from bcc Na (space group Im-3m), ω-Ti (space group P6/mmm, ferrimagnetic in SCAN, unlike the real metal; SCAN puts this form 27 meV per atom lower than hcp Ti) and O₂ molecules.", "Magnetism: no moments survive from a start with parallel spins.", "Band gap (SCAN): 3.48 eV, direct, at a point near k = (1, 0.33, 0). The valence bands are as high at a point near k = (0.38, 0.42, −0.2), to within 0.01 eV. Here k is in the reciprocal axes of the conventional cell."]}, "run_times": {"this_calculation": ["VASP, SCAN single point (21 atoms, 25 k-points, spin-polarised, light settings): 12 min on 4 vCPUs (AMD EPYC).", "VASP, SCAN single point (21 atoms, 96 k-points): 5.2 min on 16 vCPUs (AMD EPYC).", "The learned potential PET-OMat, finite-difference Hessian to precondition DFT's relaxation (21 atoms): 12 s on 4 vCPUs (AMD EPYC).", "VASP, SCAN relaxation (21 atoms, 25 k-points, 5 steps): 8.9 min on 16 vCPUs (AMD EPYC).", "VASP, SCAN single point with band energies (21 atoms, 48 k-points, bands at 121 k-points): 16 min on 16 vCPUs (AMD EPYC).", "Together these used 8.8 vCPU-hours."]}}